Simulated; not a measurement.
{"formula": "Zn2TeSe", "space_group": "P-4m2", "property": "vacancy", "of": {"defect": "Zn vacancy", "charge": 0}, "method": {"name": "r²SCAN+rVV10 supercell, relaxed in a fixed cell", "program": "dft", "known_error": "In 25 pure metals the vacancy's energy was 0.3 eV from the measured one on average and up to 1.1 eV off, and five vacancies other than O's in compounds with a gap were 0.2 to 1.1 eV too low; no alloy or metallic compound was checked, and of magnetic compounds only two oxides, whose O vacancies were 0.3 and 0.9 eV too high."}, "notes": ["It is in a supercell of 64 atoms that repeats every 11.7 Å.", "In the compound the chemical potential of Zn is at most its element's, and wherever it is lower, the vacancy costs less by as much.", "A hybrid might put the form with bonded anions lowest, since a functional without exact exchange favours holes that are spread out. HSE with 34.5% exact exchange and spin–orbit coupling puts the Te–Te pair of CdTe's Cd vacancy 0.52 eV under the tetrahedral form (Kavanagh et al., arXiv:2103.00984).", "This functional tends to spread holes that may really be localised, with a distortion and a deep level, and no starting structure was made to localise a single one.", "Only the neutral defect was calculated, though in a crystal with a gap a charged one may cost less.", "The values leave out spin–orbit coupling.", "The remaining notes are on the crystal's structure and ground state.", "The gap in r²SCAN+rVV10 is typically 20 to 30% too narrow, by our tests.", "With spin–orbit coupling a gap in r²SCAN+rVV10 is usually too narrow, so it needn't be nearer the real one than the gap without."], "caution": "Some of these results are doubtful; see the notes after them.", "values": {"formation_energy_with_its_atom_put_in_its_element_eV": 2.74, "the_same_with_no_atom_moved_eV": 3.08, "element_as": "hcp Zn (space group P6_3/mmc)", "change_of_net_moment_muB": null}, "structure": {"cell": {"a": 4.152, "c": 5.847}, "sites": [["Zn", "2g", 0, 0.5, 0.2686], ["Te", "1a", 0, 0, 0], ["Se", "1c", 0.5, 0.5, 0.5]], "relaxed_in": "r²SCAN+rVV10", "starting_structure": "an ordered model of a disordered alloy, made by putting other elements into a structure from the Materials Project or the Crystallography Open Database and relaxing it with the learned potential PET-OMat"}, "ground_state": {"method": "r²SCAN+rVV10", "program": "dft", "energy_above_hull_meV_per_atom": 25, "magnetic_order": "none"}, "notes_on_the_results": {"notes": ["Relaxing moves the nearest atoms: 2 Se by 0.07 Å inwards; 2 Te by 0.25 Å inwards.", "It has a moment of 0.84 μB. This cell's electrons don't divide between the spins in whole numbers, as a lone defect's would, so its moment is unsure. The crystal's gap in r²SCAN+rVV10 is 1.47 eV, and the vacancy leaves 2.0 holes in the valence band or near it. Electrons or holes crowd the band of so small a cell, and an estimate of that, 0.05 eV, has been taken off the energy.", "A learned potential (PET-OMat) gave DFT its first guess, and found no other low minimum by pushing the atoms around this vacancy. Three further starting structures for DFT had a new bond between two of the vacancy's anions. Those gave no clearly lower form. Also relaxed: the same site from a starting structure with bonded anions, 0.17 eV higher (its largest move is Te's 0.64 Å and its shortest new contact is Te–Te at 2.87 Å); the same site from a starting structure with bonded anions, 0.66 eV higher (its largest move is Te's 0.78 Å and its shortest new contact is Se–Te at 2.65 Å); the same site from a starting structure with bonded anions, 1.25 eV higher (its largest move is Se's 0.86 Å and its shortest new contact is Se–Se at 2.45 Å).", "The remaining notes are on the crystal's structure and ground state.", "Another structure of this formula, one from Alexandria in space group I-42d, lies 11 meV per atom below the crystal."]}, "run_times": {"this_property": ["The learned potential PET-OMat, relaxations of a supercell with a vacancy (63 atoms, 1 defect position): 37 s on 16 vCPUs (AMD EPYC).", "r²SCAN+rVV10 relaxation in a fixed cell, 6 runs (9 k-points): from 54 s (64 atoms, 5 steps) to 2.0 min (63 atoms, spin-polarised, 4 steps) on 16 vCPUs (AMD EPYC), summing to 8.4 min.", "r²SCAN+rVV10 single point, 10 runs (63 atoms, spin-polarised): from 58 s to 1.9 min (both of those: 9 k-points) on 16 vCPUs (AMD EPYC), summing to 14 min.", "r²SCAN+rVV10 single point, 2 runs (4 atoms): 4 s (144 k-points) and 8 s (256 k-points) on 4 vCPUs.", "Together these used 6.2 vCPU-hours.", "Its runs, timed or not, include those on the perfect crystal, but not any shared ones behind its element's energy."]}}